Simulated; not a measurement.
{"material": "amorphous Al₆₀Sc₂₁Si₁₄Hf₅ oxynitride with 31% N", "family": "amorphous high-κ oxides", "design": {"base": "Al", "second": "Hf", "second_percent": 5, "third": "Sc", "third_percent": 21, "fourth": "Si", "fourth_percent": 14, "nitrogen": 31}, "nominal_atomic_percent": {"Al": 25.2, "Hf": 2.1, "N": 17.98, "O": 40.02, "Sc": 8.82, "Si": 5.88}, "method": "The learned potential PET-MAD-S 1.6 cooled 6 melts of about 100 atoms (starting temperature 3300 to 4100 K) at 74 to 90 K/ps, with its pressure corrected to DFT's, to 45% of their starting temperature, and then to 300 K in a few ps. r²SCAN+rVV10 then relaxed each glass's atoms and volume at 0 K. Springs kept the hot anions from pairing. So fast a quench leaves more disorder than a real glass has, and the composition may really crystallise or unmix. VASP then calculated the cells in r²SCAN+rVV10 at one k-point, without spin. A cell counts as relaxed if no force is over 0.15 eV/Å. A learned potential proposes how the ions follow a strain or a field, and directions in which it slides are pinned. That can leave one cell's modulus a fifth too high. The moduli are Voigt's averages, an upper bound. Neighbours are counted within 1.32 times the cation's usual distance to its three nearest anions, and their means are over the cations. The mean bond length averages each kind of bond's median. The formation energy is from the elements' crystals and molecules, whose runs had their own cutoff and k-meshes, with no correction. The electrons' responses are plain r²SCAN's. The spectrum is of independent electrons on a finer mesh, with the empty bands raised by HSE06's shift. Tauc's line is fitted where α is 30,000 to 200,000 per cm, and no gap is given where it ends well below the cells' lowest transitions. The index is at 633 nm, from ε∞ in a finite field, with that spectrum's dispersion.", "check_against_measurements": {"summary": "Against measurements on dense films and bulk glasses of oxides and oxynitrides, this method's mean error, and its root-mean-square error in a change, were: density 1% low and 5% (45 cases); Young's modulus 18% low and 21% (29 cases); index 1% high and 3% (34 cases); dielectric constant κ 3% low and 37% (76 cases); Tauc gap 13% low and 23% (31 cases, and 1 with no value). Over amorphous materials of all sorts, they were 1% high and 2% for 50 bond lengths, and 1% high and 13% for 53 coordination numbers. No formation energy or thermal conductivity was compared.", "properties": {"density": {"bar": "met", "least_change_taken_as_resolved": "12%"}, "Young's modulus": {"bar": "missed, with an error in a change of 21% (23% among films), against a bar of 11% and 64% for predicting no change", "least_change_taken_as_resolved": "26%"}, "refractive index": {"bar": "missed, with an error in a change of 4.1% among films, against a bar of 3.5% and 19% for predicting no change", "least_change_taken_as_resolved": "7%"}, "dielectric constant κ": {"bar": "missed, with an error in a change of 37% (45% among films), against a bar of 15% and 90% for predicting no change", "least_change_taken_as_resolved": "57%"}, "Tauc gap": {"bar": "missed, with an error in a change of 23%, against a bar of 9% and 39% for predicting no change", "least_change_taken_as_resolved": "26%"}, "mean bond length": {"bar": "missed, with an error in a change of 2.7% among films, against a bar of 2% and 22% for predicting no change", "least_change_taken_as_resolved": "4%"}, "mean coordination number": {"bar": "missed, with an error in a change of 13% (15% among films), against a bar of 10% and 69% for predicting no change", "least_change_taken_as_resolved": "17%"}}}, "density_g_per_cm3": {"mean": 3.673, "standard_error": 0.035, "cells": 6}, "youngs_modulus_gpa": {"mean": 161.82, "standard_error": 3.552, "cells": 6}, "refractive_index": {"mean": 1.935, "standard_error": 0.003, "cells": 4}, "static_dielectric_constant": {"mean": 12.29, "standard_error": 0.283, "cells": 4}, "tauc_gap_ev": {"mean": 4.499, "standard_error": 0.094, "cells": 4}, "mean_coordination": {"mean": 4.71, "standard_error": 0.039, "cells": 6}, "mean_bond_length_angstrom": {"mean": 1.916, "standard_error": 0.004, "cells": 6}, "formation_energy_ev_per_atom": {"mean": -2.691, "standard_error": 0.009, "cells": 6}, "reuss_lower_bound_on_youngs_modulus_gpa": 150.084, "neighbours": {"Al": {"N": {"number": 1.457, "median_distance_angstrom": 1.877}, "O": {"number": 2.96, "median_distance_angstrom": 1.814}}, "Hf": {"N": {"number": 2.25, "median_distance_angstrom": 2.124}, "O": {"number": 3.417, "median_distance_angstrom": 2.104}}, "N": {"Al": {"number": 2.037, "median_distance_angstrom": 1.877}, "Hf": {"number": 0.25, "median_distance_angstrom": 2.124}, "Sc": {"number": 0.833, "median_distance_angstrom": 2.207}, "Si": {"number": 0.713, "median_distance_angstrom": 1.726}}, "O": {"Al": {"number": 1.862, "median_distance_angstrom": 1.814}, "Hf": {"number": 0.171, "median_distance_angstrom": 2.104}, "Sc": {"number": 0.908, "median_distance_angstrom": 2.13}, "Si": {"number": 0.279, "median_distance_angstrom": 1.653}}, "Sc": {"N": {"number": 1.698, "median_distance_angstrom": 2.207}, "O": {"number": 4.113, "median_distance_angstrom": 2.13}}, "Si": {"N": {"number": 2.139, "median_distance_angstrom": 1.726}, "O": {"number": 1.861, "median_distance_angstrom": 1.653}}}, "spectrum": {"note": "Near and below the gap it includes the defect states that so fast a quench leaves.", "photon_energy_ev": [3.5, 4.0, 4.5, 5.0, 5.5, 6.0, 6.5, 7.0, 7.5], "epsilon_2": [0.0, 0.0, 0.013, 0.217, 0.767, 1.327, 1.928, 2.464, 3.175]}, "notes_on_the_results": {"remarks": ["HSE06's highest filled and lowest empty levels at Γ, which may be a defect's, lie 4.19, 4.39, 4.42, 4.29 eV apart in the cells. It puts the six levels on each side of the gap 1.11 eV further apart, on average, than r²SCAN does.", "Tauc's line is fitted to the cells' mean r²SCAN spectrum of independent electrons, raised by that much, where α is 30,000 to 200,000 cm⁻¹. α first reaches 10,000 cm⁻¹ at 4.85 eV and 100,000 cm⁻¹ at 5.55 eV.", "The cells' own indices are 1.937, 1.933, 1.944, 1.928, and those cells' mean density is 3.621 g/cm³."]}, "run_times": ["melt and quench on the learned potential PET-MAD-S 1.6 (with VASP's single points, to correct its pressure), 6 runs (100 atoms): 3,905 to 5,639 s each on 4 vCPUs (AMD EPYC, Intel Xeon).", "r²SCAN+rVV10 relaxation in VASP, 6 runs (100 atoms): 325 to 526 s each on 16 vCPUs (AMD EPYC, Intel Xeon).", "r²SCAN response to a field in VASP, 4 runs (100 atoms): 715 to 1,695 s each on 16 vCPUs (AMD EPYC, Intel Xeon).", "r²SCAN+rVV10 force constants in VASP, 4 runs (100 atoms): 585 to 896 s each on 16 vCPUs (AMD EPYC, Intel Xeon).", "r²SCAN+rVV10 elastic constants in VASP, 6 runs (100 atoms): 843 to 1,989 s each on 16 vCPUs (AMD EPYC, Intel Xeon).", "HSE06 levels in VASP, 4 runs (100 atoms): 81 to 228 s each on 16 vCPUs (AMD EPYC, Intel Xeon).", "r²SCAN optical spectrum in VASP, 4 runs (100 atoms): 419 to 637 s each on 16 vCPUs (AMD EPYC, Intel Xeon)."]}